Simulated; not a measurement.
{"formula": "C11H5N3O4", "space_group": "P-1", "property": "band gap", "method": {"name": "HSE06, without phonons or spin–orbit coupling, but for the values that name the coupling", "program": "dft", "known_error": ""}, "notes": ["Coordinates of k are in the reciprocal axes of the conventional cell."], "structure": {"cell": {"a": 7.028, "b": 8.338, "c": 9.265, "alpha": 85.69, "beta": 67.25, "gamma": 80.73}, "sites": [["C", "2i", 0.0522, 0.0971, 0.1475], ["C", "2i", 0.0525, 0.2198, 0.0291], ["C", "2i", 0.0614, 0.4245, 0.7748], ["C", "2i", 0.0841, 0.0613, 0.6173], ["C", "2i", 0.1045, 0.9214, 0.7108], ["C", "2i", 0.1274, 0.6074, 0.1095], ["C", "2i", 0.1366, 0.7082, 0.9836], ["C", "2i", 0.1961, 0.4538, 0.2962], ["C", "2i", 0.2405, 0.2565, 0.9103], ["C", "2i", 0.2498, 0.3571, 0.7812], ["C", "2i", 0.2874, 0.8073, 0.6439], ["H", "2i", 0.1881, 0.0051, 0.1222], ["H", "2i", 0.2244, 0.5206, 0.3811], ["H", "2i", 0.2569, 0.3255, 0.2936], ["H", "2i", 0.285, 0.7374, 0.9017], ["H", "2i", 0.3969, 0.3807, 0.6925], ["O", "2i", 0.0255, 0.5272, 0.6669], ["O", "2i", 0.2871, 0.5252, 0.1424], ["O", "2i", 0.4066, 0.8265, 0.2019], ["O", "2i", 0.4451, 0.1627, 0.0513], ["N", "2i", 0.0665, 0.1763, 0.5429], ["N", "2i", 0.4353, 0.7137, 0.5886], ["N", "2i", 0.4392, 0.1928, 0.9204]], "relaxed_in": "r²SCAN+rVV10", "starting_structure": "a measured one from the Crystallography Open Database"}, "values": {"band_gap_eV": 2.37, "gap_type": "indirect, but nearly direct", "valence_top_at": "zone-boundary point k = (0.5, 0, 0)", "conduction_bottom_at": "zone-boundary point k = (0, 0.5, 0.5)", "least_direct_gap_eV": 2.4, "least_direct_gap_at": "zone-boundary point k = (0, 0.5, 0.5)", "band_gap_with_spin_orbit_eV": 2.37}, "ground_state": {"method": "r²SCAN+rVV10", "program": "dft", "energy_above_hull_meV_per_atom": 509, "band_gap_eV": 1.66, "magnetic_order": "none"}, "notes_on_the_results": {"notes": ["Spin–orbit coupling doesn't change the gap in r²SCAN on this structure, and so is taken not to change HSE06's.", "The remaining notes are on the crystal's structure and ground state.", "Its volume ends 6% smaller and its cell's b ends 6% shorter than in the measured structure from which it began. The calculation leaves out thermal and zero-point expansion."]}, "run_times": {"this_property": ["HSE06 single point with band energies (46 atoms, 24 k-points, bands at 5 k-points): 33 s on 32 vCPUs (Intel Xeon).", "r²SCAN single point, 2 runs (46 atoms): 11 s (24 k-points) and 25 s (90 k-points) on 16 vCPUs (Intel Xeon).", "r²SCAN single point with band energies, 3 runs (46 atoms, 24 k-points): from 17 s (bands at 15 k-points) to 26 s (bands at 117 k-points) on 16 vCPUs (Intel Xeon), summing to 66 s.", "r²SCAN+SOC single point with band energies (46 atoms, 24 k-points, with a search for the band edges over many further k-points): 29 s on 16 vCPUs (Intel Xeon).", "Together these used 53 vCPU-minutes.", "Of these, the runs added for a study of the band edges with spin–orbit coupling (methods run: r²SCAN, r²SCAN+SOC) used 35 vCPU-minutes.", "A calculation may also rest on runs that weren't added for it."]}}